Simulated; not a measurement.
{"formula": "Cs2RbMn2F7", "space_group": "I4/mmm", "property": "phonon spectrum", "method": {"name": "harmonic phonons by finite displacements in r²SCAN+U", "program": "The DFT code for the forces and phonopy 4.13 for the interpolation, with our own scripts for the force constants and sums", "known_error": "In our tests of r²SCAN on magnetic insulators, mostly with a U, the highest optical frequency at Γ, without any longitudinal shift, was typically 1% from the measured one and at worst 35% (17 crystals), and the entropy, which lacks the spins' part, up to 22% too low (4)."}, "notes": ["The force constants are from frozen waves at 5 distinct wavevectors, on a superlattice that is at least 8 Å across.", "Its magnetic state has less symmetry than its space group, as has any distortion that comes with it, which can split modes, and where it makes two kinds of one named point, the softer is listed.", "The LO–TO splitting is from Born charges and ε∞ found by perturbation theory with PBEsol+U, on the crystal as relaxed in PBEsol+U, with a U of 3.9 eV on Mn, so the longitudinal modes and the highest frequency are less sure than the rest.", "The optical frequencies at Γ are without the shift of the longitudinal modes.", "On a superlattice under 10 Å across the displacements may be off by 5% or more, since it has few of the long waves on which they rest.", "The sums over the modes are given whether or not the crystal survives to each temperature, and leave out anharmonicity, thermal expansion and the spins' part.", "An instability between the calculated wavevectors could be missed, as could a weak one to a uniform strain.", "The Debye temperature is that of a Debye spectrum with the same mean frequency, and can lie far from the usual one, which rests on the sound waves.", "The dispersion's lines are in the reciprocal axes of the conventional cell, and run from Γ up to the wave that doubles the primitive cell. A point with * is interpolated, which is least sure for the lowest branches, and can make a real mode imaginary. At ζ = 0 the longitudinal modes have their shift for that direction. On a superlattice under 10 Å across, a low mode with * can be off by half or more, as one was in our test of HfVGe. The moments make some equivalent directions unlike. Each line is only one of those, and its indices don't say which.", "Wavevectors q are in the reciprocal axes of the conventional cell.", "The remaining notes are on the crystal's structure and ground state.", "In our tests on five chlorides and bromides, the gap in r²SCAN with a U was up to 1.5 eV too narrow. We have tested no fluoride, whose gap may be several eV too narrow.", "r²SCAN+U can choose the wrong magnetic order, or give one to a crystal that really has none."], "values": {"has_imaginary_modes": false, "highest_frequency_cm-1": 464, "optical_frequencies_at_gamma_cm-1": [42, 42, 66, 66, 76, 95, 103, 103, 104, 104, 109, 149, 149, 157, 157, 157, 160, 160, 161, 166, 182, 182, 186, 186, 227, 259, 318, 343, 343, 345, 345, 371, 414], "highest_longitudinal_frequency_at_gamma_cm-1": 452, "frequencies_at_zone_boundary_cm-1": {"q = (0, 0, 1)": [18, 18, 35, 35, 46, 61, 68, 68, 95, 102, 102, 104, 104, 120, 150, 150, 155, 155, 160, 160, 161, 164, 166, 183, 183, 186, 186, 252, 265, 343, 343, 344, 345, 345, 382, 453], "q = (1/2, 0, 1/2)": [62, 62, 64, 64, 74, 74, 78, 82, 97, 99, 109, 114, 118, 143, 146, 162, 163, 166, 168, 170, 175, 176, 177, 192, 213, 219, 239, 265, 269, 294, 303, 340, 342, 345, 401, 438], "q = (1/2, 1/2, 0)": [66, 66, 67, 69, 76, 77, 85, 85, 88, 106, 107, 107, 109, 136, 136, 138, 157, 158, 185, 193, 193, 210, 210, 221, 235, 237, 237, 248, 248, 262, 266, 266, 302, 349, 438, 464]}, "dispersion_cm-1": {"(ζ, 0, 0)": {"ζ = 0": [0, 0, 0, 42, 42, 66, 66, 76, 95, 103, 103, 104, 109, 114, 149, 150, 157, 157, 157, 160, 161, 162, 166, 182, 182, 186, 227, 254, 259, 318, 343, 343, 345, 371, 407, 414], "ζ = 1/2*": [62, 62, 64, 64, 74, 74, 78, 82, 97, 99, 109, 114, 118, 143, 146, 162, 163, 166, 168, 170, 175, 176, 177, 192, 214, 217, 241, 259, 276, 290, 305, 340, 342, 345, 401, 438], "ζ = 1": [18, 18, 35, 35, 46, 61, 68, 68, 95, 102, 102, 104, 104, 120, 150, 150, 155, 155, 160, 160, 161, 164, 166, 183, 183, 186, 186, 252, 265, 343, 343, 344, 345, 345, 382, 453]}, "(ζ, ζ, 0)": {"ζ = 0": [0, 0, 0, 42, 42, 66, 66, 76, 95, 103, 103, 104, 109, 114, 149, 150, 157, 157, 157, 160, 161, 162, 166, 182, 182, 186, 227, 254, 259, 318, 343, 343, 345, 371, 407, 414], "ζ = 1/4*": [52, 53, 64, 64, 66, 77, 79, 83, 85, 115, 120, 122, 128, 131, 142, 145, 146, 154, 172, 175, 181, 184, 199, 200, 206, 213, 235, 237, 265, 279, 312, 313, 321, 350, 426, 448], "ζ = 1/2": [66, 66, 67, 69, 76, 77, 85, 85, 88, 106, 107, 107, 109, 136, 136, 138, 157, 158, 185, 193, 193, 210, 210, 221, 235, 237, 237, 248, 248, 262, 266, 266, 302, 349, 438, 464]}, "(0, 0, ζ)": {"ζ = 0": [0, 0, 0, 42, 42, 66, 66, 76, 98, 103, 103, 104, 104, 128, 149, 149, 157, 157, 157, 160, 160, 161, 166, 182, 182, 186, 186, 254, 259, 343, 343, 345, 345, 357, 371, 452], "ζ = 1/2*": [11, 11, 27, 39, 39, 67, 67, 71, 97, 103, 103, 104, 104, 124, 149, 149, 156, 156, 160, 160, 161, 161, 166, 183, 183, 186, 186, 252, 262, 343, 343, 345, 345, 349, 378, 453], "ζ = 1": [18, 18, 35, 35, 46, 61, 68, 68, 95, 102, 102, 104, 104, 120, 150, 150, 155, 155, 160, 160, 161, 164, 166, 183, 183, 186, 186, 252, 265, 343, 343, 344, 345, 345, 382, 453]}}, "density_of_states": {"bin_width_cm-1": 25, "percent_of_modes": [0, 2, 13, 9, 11, 10, 10, 10, 7, 5, 5, 3, 4, 5, 1, 0, 2, 3, 1]}, "mean_frequency_cm-1": 181, "mean_frequency_by_element_cm-1": {"Cs": 71, "Rb": 86, "Mn": 203, "F": 220}, "debye_temperature_of_the_mean_frequency_K": 348, "widest_gap_cm-1": 0, "zero_point_energy_meV_per_atom": 33.7, "vibrational_free_energy_meV_per_atom": {"50 K": 33, "100 K": 29, "200 K": 10, "298 K": -20, "600 K": -154, "1000 K": -390}, "vibrational_entropy_J_per_K_mol_atoms": {"50 K": 4.0, "100 K": 11.8, "200 K": 24.6, "298 K": 33.5, "600 K": 50.2, "1000 K": 62.8}, "isochoric_heat_capacity_J_per_K_mol_atoms": {"50 K": 7.5, "100 K": 15.1, "200 K": 21.2, "298 K": 23.0, "600 K": 24.4, "1000 K": 24.8}, "isochoric_specific_heat_at_298_K_J_per_g_K": 0.466, "mean_on_site_force_constant_N_per_m": {"Cs": 45, "Rb": 41, "Mn": 157, "F": 65}, "rms_displacement_along_one_axis_at_298_K_Å": {"Cs": 0.119, "Rb": 0.122, "Mn": 0.09, "F": 0.127}, "rms_displacement_along_one_axis_at_0_K_Å": {"Cs": 0.044, "Rb": 0.05, "Mn": 0.044, "F": 0.07}, "rms_displacement_by_axis_at_298_K_Å": {"Cs": {"c": 0.119, "perpendicular to c": 0.12}, "Rb": {"c": 0.12, "perpendicular to c": 0.124}, "Mn": {"c": 0.093, "perpendicular to c": 0.089}, "F": {"c": 0.125, "perpendicular to c": 0.128}}}, "structure": {"cell": {"a": 4.298, "c": 23.181}, "sites": [["Cs", "4e", 0, 0, 0.1849], ["Rb", "2a", 0, 0, 0], ["Mn", "4e", 0, 0, 0.4089], ["F", "2b", 0, 0, 0.5], ["F", "4e", 0, 0, 0.3181], ["F", "8g", 0, 0.5, 0.0899]], "relaxed_in": "r²SCAN+U (U = 1.7 eV on Mn)", "starting_structure": "a calculated one from the Alexandria database"}, "ground_state": {"method": "r²SCAN+U", "program": "dft", "energy_above_hull_meV_per_atom": 1, "magnetic_order": "antiferromagnetic"}, "notes_on_the_results": {"notes": ["The zone's boundary is listed only where a wave doubles the cell. The softest mode there has 38% of its kinetic energy on Cs, 24% on F, 20% on Mn and 18% on Rb, and moves the atoms mostly perpendicular to c.", "The spectrum has no gap wider than 6 cm⁻¹.", "The forces are those of its calculated antiferromagnetic order at 0 K."]}, "run_times": {"this_property": ["r²SCAN+U single point (24 atoms, 36 k-points, spin-polarised): 2.0 min on 4 vCPUs (Intel Xeon).", "r²SCAN+U single point, 53 runs (spin-polarised): from 15 s (24 atoms, 36 k-points) to 90 s (48 atoms, 18 k-points) on 16 vCPUs, summing to 40 min.", "PBEsol+U single point (24 atoms, 20 k-points, spin-polarised): 46 s on 4 vCPUs (Intel Xeon).", "PBEsol+U single point (24 atoms, 100 k-points, spin-polarised): 20 s on 16 vCPUs (Intel Xeon).", "PBEsol+U relaxation (24 atoms, 20 k-points, spin-polarised, 5 steps): 8 s on 16 vCPUs (Intel Xeon).", "PBEsol+U single point with band energies, 2 runs (24 atoms, 100 k-points, spin-polarised): 20 s (bands at 75 k-points) and 21 s (bands at 28 k-points) on 16 vCPUs.", "PBEsol+U DFPT permittivity and Born charges with their ground state (24 atoms, 20 k-points, further k-points of its own for the field's response, spin-polarised): 33 s on 16 vCPUs (Intel Xeon).", "phonopy, phonon spectrum and thermal properties from given force constants (12 atoms): 2 s on 4 vCPUs (AMD EPYC).", "phonopy, phonon density of states from given force constants (12 atoms): 2 s on 4 vCPUs (AMD EPYC).", "phonopy, phonon dispersion from given force constants (12 atoms): 1 s on 4 vCPUs (AMD EPYC).", "Together these used 11 vCPU-hours."]}}